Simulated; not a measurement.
{"formula": "Y2Mo2O7", "space_group": "I4_1/a", "property": "vacancy", "of": {"defect": "O vacancy", "charge": 0}, "method": {"name": "r²SCAN+U (U = 2.7 eV on Mo) supercell, relaxed in a fixed cell", "program": "dft"}, "notes": ["Only the neutral defect was calculated, though in a crystal with a gap a charged one may cost less.", "An element's sites are numbered in the order in which the structure lists them.", "The remaining notes are on the crystal's structure and ground state.", "The gap in r²SCAN+U may be too narrow, but a U on Mo or W can also open a gap in a crystal that is really a metal.", "r²SCAN+U can choose the wrong magnetic order, or give one to a crystal that really has none.", "With a U, an order of the d orbitals can distort a crystal far more than it really does."], "values": {"formation_energy_with_its_atom_put_in_its_element_eV": null, "element_as": null, "change_of_net_moment_muB": null}, "structure": {"origin_choice": 2, "cell": {"a": 7.288, "c": 10.278}, "sites": [["Y", "8c", 0, 0, 0], ["Mo", "8d", 0, 0, 0.5], ["O", "4a", 0, 0.25, 0.125], ["O", "8e", 0, 0.25, 0.4129], ["O", "16f", 0.2102, 0.0337, 0.6334]], "relaxed_in": "r²SCAN+U (U = 2.7 eV on Mo)", "starting_structure": "a measured one from the Crystallography Open Database"}, "ground_state": {"method": "r²SCAN+U", "program": "dft", "energy_above_hull_meV_per_atom": 0, "magnetic_order": "ferromagnetic"}, "notes_on_the_results": {"notes": ["Its energy isn't settled. It changes how the orbitals are filled over 5.1 Å away, so the supercell has left the crystal's state. In a supercell of 88 atoms that repeats every 10.3 Å, the calculation gave 4.58 eV for the vacancy on O3, against O₂'s fitted energy. The cell's net moment changed by +2.00 μB. A lone vacancy's energy in this crystal may be very different, so nothing here counts as a value. A learned potential (PET-OMat) gave DFT its first guess.", "The remaining notes are on the crystal's structure and ground state.", "The crystal's relaxation began in space group Fd-3m with 22 atoms in the primitive cell, and didn't keep that symmetry.", "The gap depends on the magnetic order: on the k-points of the final runs in r²SCAN+U, an order with opposed spins at +9.6 meV per Mo has a gap about 0.3 eV wider than the given order's."]}, "run_times": {"this_property": ["The learned potential PET-OMat, relaxations of a supercell with a vacancy (87 atoms, 3 defect positions): 2.0 min on 16 vCPUs (AMD EPYC).", "r²SCAN+U relaxation in a fixed cell, 7 runs (16 k-points, spin-polarised): from 4.4 min (87 atoms, 7 steps) to 14 min (87 atoms, 15 steps) on 16 vCPUs (AMD EPYC), summing to 63 min.", "r²SCAN+U single point (22 atoms, 4×4×4 k-mesh, spin-polarised): 20 s on 4 vCPUs (AMD EPYC).", "r²SCAN+U single point, 3 runs (spin-polarised): from 13 s (22 atoms, 144 k-points) to 4.8 min (87 atoms, 36 k-points) on 16 vCPUs (AMD EPYC), summing to 8.3 min.", "Together these used 20 vCPU-hours.", "Its runs, timed or not, include those on the perfect crystal, but not any shared ones behind its element's energy."]}}